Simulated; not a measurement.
{"material": "amorphous Hf₀.₆La₀.₄O₁.₈ on monolayer WSe₂", "family": "amorphous insulators on monolayer channels", "design": {"channel": "WSe2", "host": "Hf", "guest": "La", "share": 0.4, "nitrogen": 0}, "what": "one periodic stack of amorphous Hf₀.₆La₀.₄O₁.₈ and monolayer WSe₂, with two interfaces", "formula": "Hf24La16W12H8O76Se24", "method": "A stack is periodic, with one perfect trigonal prismatic sheet of 12 formula units between the two faces of a film of the insulator. The film was melted and quenched alone by the learned potential PET-MAD, with every mass set to 25 u, and four hydrogens on each face, which extra anions balance (two H₂O in an oxide). Restraints kept it within 21 Å, the anions apart, and each hydrogen on an anion near its face. That potential, with D3's dispersion, laid the sheet on the film and set the stack's height. Then r²SCAN+rVV10 relaxed its atoms for up to about eight steps at Γ, and r²SCAN at one other k-point lined up the sheet and the film's middle by the potentials at their atoms. The insulator's edges are medians over 6 cells of the glass alone, which PET-MAD quenched and r²SCAN relaxed. They are from PBE0 with 1/ε∞ of exact exchange, in one snapshot of PET-MAD's zero-point and 300 K vibrations. The sheet is cut from the 2H crystal, as r²SCAN+rVV10 relaxes that. Its edges are the free sheet's in HSE06, each moved as spin–orbit coupling moves r²SCAN's. The code is our DFT code, but for the crystal, the spin–orbit shifts and the glass's ε∞, which are VASP's.", "check_against_measurements": {"summary": "This method failed its check, against 20 barriers for holes by photoemission on MoS₂ and WS₂ of one or more layers. A change of insulator was 1.31 eV off (root mean square), where 0.5 was allowed and predicting no change gives 1.28. The values were 1.0 eV off, and the worst, one each of TiO₂ and ZnO, 2.5 eV. Three changes of channel on silica were 0.95 eV off, against 0.57. Six conduction edges by internal photoemission were from 0.4 eV too low to 1.4 eV too high. These figures are from before hydrogen was tethered to the anions in the melt. The channel's gap, which the barrier for electrons subtracts, is unchecked, as are the density, the permittivity and the bonds.", "properties": {}}, "caveats": ["The barriers rest on the dipoles of the film's faces, which the potential and the assumed amount of hydrogen set, and the standard errors leave that out. The potential feels no long-range field, and nothing keeps a film unpolarised. So a stack's barriers are for the film's middle, between faces whose own can differ by 2 eV. An insulator that is grown on a sheet may meet it quite differently, and its screening of the sheet's gap isn't included.", "A stack has a gap if r²SCAN gives it over 0.3 eV at its one k-point. The others are averaged in, and the mean is unsound if they are the majority.", "By our own rule, a cell is partly crystallised if its cations' strongest Bragg peak is over half a perfect crystal's. Glassy ones have 0.15 to 0.4 of it, and some lie between.", "The hybrid's gaps of these glasses can miss those of real films by about 2 eV either way. Silica's is 9.9 eV against a measured 8.9 (Afanas'ev and Stesmans, 2000).", "The quick quench leaves defects in some films, such as molecules of water, or silicon with under four anions."], "this_stack": {"electron_barrier_ev": 2.685, "hole_barrier_ev": 1.385, "r2scan_gap_at_one_k_point_ev": 1.88}, "mean_of_all_stacks": {"electron_barrier_ev": 2.407, "hole_barrier_ev": 1.665, "percent_with_a_gap": 100.0}, "partly_crystallised": false, "strongest_bragg_peak_of_the_cations": 0.242, "closest_pair_across_without_hydrogen": {"atoms": "Se–O", "angstrom": 2.95}, "hydrogens_on_no_anion": 0, "quench_ps": 14.4, "structure_from_learned_potential": {"lattice_angstrom": [[11.424, 0.0, 0.0], [-5.712, 9.894, 0.0], [0.0, 0.0, 23.633]], "sites_fractional": [["W", 0.1778, 0.6751, 0.0688], ["Se", 0.8442, 0.3404, 0.9977], ["Se", 0.8438, 0.34, 0.1377], ["W", 0.3449, 0.008, 0.0683], ["Se", 0.0111, 0.6748, 0.9979], ["Se", 0.0113, 0.6763, 0.1381], ["W", 0.179, 0.1749, 0.0689], ["Se", 0.8434, 0.8408, 0.9971], ["Se", 0.8438, 0.8415, 0.1387], ["W", 0.3445, 0.5088, 0.0701], ["Se", 0.0121, 0.1747, 0.9983], ["Se", 0.0109, 0.1731, 0.1375], ["W", 0.5104, 0.8407, 0.0682], ["Se", 0.1785, 0.5083, 0.9992], ["Se", 0.1754, 0.5076, 0.1392], ["W", 0.5113, 0.3416, 0.0692], ["Se", 0.1778, 0.0082, 0.998], ["Se", 0.178, 0.007, 0.138], ["W", 0.6776, 0.6764, 0.0681], ["Se", 0.3456, 0.3435, 0.0002], ["Se", 0.3445, 0.3411, 0.1401], ["W", 0.8435, 0.0064, 0.0678], ["Se", 0.5092, 0.6733, 0.998], ["Se", 0.5118, 0.6762, 0.1394], ["W", 0.6773, 0.1737, 0.068], ["Se", 0.3439, 0.841, 0.9981], ["Se", 0.3441, 0.8412, 0.139], ["W", 0.8445, 0.5078, 0.0679], ["Se", 0.5116, 0.1756, 0.9984], ["Se", 0.5112, 0.174, 0.139], ["W", 0.0096, 0.8418, 0.068], ["Se", 0.6768, 0.5076, 0.9979], ["Se", 0.6794, 0.5108, 0.1376], ["W", 0.0106, 0.3408, 0.0683], ["Se", 0.677, 0.007, 0.9972], ["Se", 0.6775, 0.007, 0.1377], ["O", 0.0914, 0.6327, 0.3688], ["La", 0.1912, 0.7902, 0.8509], ["Hf", 0.4542, 0.6552, 0.4626], ["O", 0.979, 0.1165, 0.6408], ["O", 0.3553, 0.2043, 0.8883], ["O", 0.0103, 0.6582, 0.7797], ["O", 0.3795, 0.7498, 0.8549], ["O", 0.6097, 0.6591, 0.5034], ["O", 0.2901, 0.8378, 0.7667], ["O", 0.8443, 0.4598, 0.5416], ["La", 0.6692, 0.5604, 0.4089], ["O", 0.2234, 0.2403, 0.7761], ["Hf", 0.1819, 0.5543, 0.5647], ["O", 0.3478, 0.7635, 0.4255], ["O", 0.6332, 0.0654, 0.3686], ["Hf", 0.8043, 0.9579, 0.672], ["La", 0.036, 0.2833, 0.4462], ["O", 0.4702, 0.8403, 0.2976], ["O", 0.8024, 0.5508, 0.6347], ["Hf", 0.9893, 0.0281, 0.5653], ["Hf", 0.9806, 0.9224, 0.7732], ["Hf", 0.5677, 0.4337, 0.6572], ["O", 0.2333, 0.9318, 0.4608], ["O", 0.2864, 0.5952, 0.643], ["La", 0.6587, 0.0516, 0.278], ["O", 0.1182, 0.9865, 0.8378], ["O", 0.7967, 0.8643, 0.5998], ["Hf", 0.9571, 0.0326, 0.3187], ["O", 0.6479, 0.8357, 0.7273], ["La", 0.5677, 0.6991, 0.2981], ["Hf", 0.6564, 0.6728, 0.7549], ["Hf", 0.1822, 0.1854, 0.8536], ["O", 0.5156, 0.8325, 0.5117], ["O", 0.7095, 0.2114, 0.5825], ["O", 0.5466, 0.0871, 0.4658], ["O", 0.0201, 0.9406, 0.2525], ["La", 0.7145, 0.9944, 0.4408], ["La", 0.5202, 0.7442, 0.6073], ["O", 0.0907, 0.7154, 0.6633], ["La", 0.0619, 0.6688, 0.4603], ["O", 0.7621, 0.9168, 0.2907], ["O", 0.2027, 0.1982, 0.4406], ["La", 0.2084, 0.9385, 0.6087], ["Hf", 0.2506, 0.7172, 0.6982], ["O", 0.3696, 0.3174, 0.68], ["Hf", 0.7042, 0.2832, 0.5042], ["O", 0.5675, 0.1917, 0.295], ["Hf", 0.2964, 0.7872, 0.3392], ["Hf", 0.3907, 0.9118, 0.4943], ["O", 0.7526, 0.6375, 0.3099], ["O", 0.0264, 0.4091, 0.6145], ["O", 0.812, 0.2505, 0.4517], ["O", 0.1192, 0.5485, 0.8556], ["O", 0.0094, 0.8627, 0.5569], ["O", 0.6676, 0.1253, 0.7278], ["Hf", 0.8405, 0.392, 0.6205], ["Hf", 0.8675, 0.1555, 0.8107], ["O", 0.4831, 0.5945, 0.7963], ["O", 0.667, 0.9832, 0.6325], ["Hf", 0.1947, 0.0303, 0.3961], ["Hf", 0.5738, 0.2044, 0.3836], ["O", 0.416, 0.0148, 0.8693], ["La", 0.0951, 0.4701, 0.2928], ["O", 0.0139, 0.3111, 0.7583], ["La", 0.379, 0.3146, 0.513], ["O", 0.9161, 0.08, 0.5029], ["O", 0.5845, 0.6129, 0.6686], ["Hf", 0.3111, 0.569, 0.8279], ["Hf", 0.9065, 0.6406, 0.706], ["La", 0.6452, 0.4114, 0.2729], ["O", 0.3901, 0.0788, 0.6717], ["O", 0.2551, 0.3992, 0.8797], ["O", 0.5841, 0.7346, 0.3961], ["O", 0.8927, 0.4961, 0.2599], ["O", 0.4132, 0.4632, 0.4339], ["O", 0.5861, 0.3392, 0.4651], ["O", 0.1938, 0.137, 0.5699], ["O", 0.9036, 0.1037, 0.3836], ["O", 0.2141, 0.5587, 0.7527], ["La", 0.5282, 0.9212, 0.7821], ["La", 0.7889, 0.6639, 0.5514], ["O", 0.4235, 0.8619, 0.6677], ["O", 0.1781, 0.3966, 0.3661], ["O", 0.6415, 0.2959, 0.6659], ["O", 0.2265, 0.7441, 0.5456], ["O", 0.3923, 0.1908, 0.3834], ["O", 0.4297, 0.011, 0.5704], ["Hf", 0.6841, 0.3014, 0.752], ["O", 0.9994, 0.9078, 0.3704], ["O", 0.8224, 0.3225, 0.8151], ["O", 0.0881, 0.4877, 0.4914], ["O", 0.9473, 0.1985, 0.2713], ["O", 0.1393, 0.9947, 0.7161], ["La", 0.1479, 0.33, 0.6849], ["O", 0.495, 0.2218, 0.7765], ["O", 0.9024, 0.0378, 0.7544], ["O", 0.8722, 0.7988, 0.7021], ["Hf", 0.0045, 0.4735, 0.787], ["O", 0.3372, 0.5389, 0.5357], ["O", 0.7043, 0.3945, 0.3641], ["O", 0.1689, 0.1534, 0.3284], ["O", 0.9988, 0.1626, 0.8652], ["Hf", 0.326, 0.158, 0.7301], ["O", 0.3236, 0.5442, 0.2626], ["O", 0.6931, 0.0345, 0.8428], ["O", 0.8887, 0.4439, 0.7105], ["O", 0.4728, 0.4433, 0.3174], ["O", 0.2421, 0.9226, 0.3398], ["O", 0.556, 0.4242, 0.5763], ["O", 0.6975, 0.5092, 0.7391], ["O", 0.1834, 0.6949, 0.2712], ["O", 0.8578, 0.6536, 0.4596], ["Hf", 0.5567, 0.0771, 0.6403], ["Hf", 0.3102, 0.329, 0.3665], ["La", 0.9932, 0.7389, 0.3014], ["O", 0.8143, 0.7686, 0.8072], ["H", 0.1165, 0.0006, 0.2499], ["H", 0.9134, 0.5103, 0.2199], ["H", 0.9636, 0.1896, 0.2317], ["H", 0.3384, 0.4679, 0.2625], ["H", 0.1871, 0.3966, 0.9049], ["H", 0.4048, 0.0963, 0.8739], ["H", 0.4332, 0.2929, 0.8915], ["H", 0.4924, 0.0298, 0.8923]]}, "structure_after_r2scan": {"lattice_angstrom": [[11.424, 0.0, 0.0], [-5.712, 9.894, 0.0], [0.0, 0.0, 23.633]], "sites_fractional": [["W", 0.2315, 0.6878, 0.0677], ["Se", 0.8986, 0.3528, 0.9947], ["Se", 0.8982, 0.3525, 0.1363], ["W", 0.3974, 0.0191, 0.0673], ["Se", 0.0654, 0.6882, 0.9962], ["Se", 0.0631, 0.6869, 0.1373], ["W", 0.2332, 0.1871, 0.068], ["Se", 0.8976, 0.8537, 0.9947], ["Se", 0.895, 0.8521, 0.1374], ["W", 0.3973, 0.5208, 0.0684], ["Se", 0.0674, 0.1863, 0.9968], ["Se", 0.0645, 0.1864, 0.1373], ["W", 0.5639, 0.8536, 0.067], ["Se", 0.233, 0.5227, 0.9969], ["Se", 0.2288, 0.52, 0.1383], ["W", 0.5638, 0.3532, 0.0669], ["Se", 0.2306, 0.0195, 0.997], ["Se", 0.2304, 0.0184, 0.1384], ["W", 0.7308, 0.688, 0.0657], ["Se", 0.3978, 0.3557, 0.9975], ["Se", 0.3988, 0.3542, 0.1391], ["W", 0.898, 0.0189, 0.0663], ["Se", 0.562, 0.6863, 0.9961], ["Se", 0.5656, 0.6881, 0.1381], ["W", 0.7316, 0.1867, 0.0656], ["Se", 0.3976, 0.8533, 0.9965], ["Se", 0.3978, 0.8533, 0.1389], ["W", 0.8979, 0.5193, 0.0657], ["Se", 0.5633, 0.1862, 0.996], ["Se", 0.5657, 0.1865, 0.1373], ["W", 0.0623, 0.8535, 0.0671], ["Se", 0.7301, 0.5194, 0.9955], ["Se", 0.732, 0.522, 0.1358], ["W", 0.0654, 0.3539, 0.0662], ["Se", 0.7311, 0.019, 0.9952], ["Se", 0.7323, 0.0207, 0.1365], ["O", 0.0748, 0.6312, 0.367], ["La", 0.1834, 0.7834, 0.8487], ["Hf", 0.439, 0.6569, 0.4666], ["O", 0.9519, 0.1372, 0.6498], ["O", 0.3411, 0.1948, 0.8863], ["O", 0.0017, 0.6484, 0.7807], ["O", 0.3778, 0.7447, 0.8491], ["O", 0.5864, 0.6633, 0.5186], ["O", 0.2832, 0.8408, 0.7638], ["O", 0.8302, 0.4542, 0.541], ["La", 0.6523, 0.5579, 0.4111], ["O", 0.204, 0.2142, 0.7767], ["Hf", 0.1667, 0.5548, 0.5642], ["O", 0.3355, 0.76, 0.4234], ["O", 0.6315, 0.0773, 0.3638], ["Hf", 0.7734, 0.9949, 0.6839], ["La", 0.0189, 0.2783, 0.4493], ["O", 0.4571, 0.8445, 0.2986], ["O", 0.7841, 0.5267, 0.6362], ["Hf", 0.9572, 0.0386, 0.5755], ["Hf", 0.9595, 0.9002, 0.7722], ["Hf", 0.555, 0.4118, 0.6599], ["O", 0.203, 0.9166, 0.4552], ["O", 0.2779, 0.596, 0.643], ["La", 0.6418, 0.0543, 0.2737], ["O", 0.0972, 0.9655, 0.838], ["O", 0.7721, 0.8838, 0.6155], ["Hf", 0.9419, 0.0357, 0.3187], ["O", 0.6216, 0.8222, 0.7262], ["La", 0.5572, 0.7062, 0.304], ["Hf", 0.6441, 0.6627, 0.7502], ["Hf", 0.1596, 0.1661, 0.8541], ["O", 0.4887, 0.8326, 0.5153], ["O", 0.6851, 0.2012, 0.5742], ["O", 0.5244, 0.0795, 0.4594], ["O", 0.0151, 0.9529, 0.2498], ["La", 0.6934, 0.9956, 0.4404], ["La", 0.5178, 0.7503, 0.6084], ["O", 0.0707, 0.6985, 0.6616], ["La", 0.0343, 0.6583, 0.4598], ["O", 0.7478, 0.9205, 0.2889], ["O", 0.1937, 0.1975, 0.4416], ["La", 0.1759, 0.9269, 0.6098], ["Hf", 0.236, 0.7147, 0.6952], ["O", 0.3649, 0.318, 0.6917], ["Hf", 0.6852, 0.2892, 0.5004], ["O", 0.5543, 0.1977, 0.2916], ["Hf", 0.2793, 0.7856, 0.3372], ["Hf", 0.3638, 0.9069, 0.4885], ["O", 0.7392, 0.6427, 0.3103], ["O", 0.0147, 0.4071, 0.6124], ["O", 0.794, 0.2584, 0.4478], ["O", 0.1169, 0.5436, 0.8574], ["O", 0.978, 0.8735, 0.5649], ["O", 0.7235, 0.1264, 0.7392], ["Hf", 0.8249, 0.3742, 0.617], ["Hf", 0.8505, 0.1477, 0.8151], ["O", 0.469, 0.5705, 0.7915], ["O", 0.6249, 0.9907, 0.6406], ["Hf", 0.1797, 0.0293, 0.393], ["Hf", 0.5601, 0.2059, 0.3802], ["O", 0.4036, 0.003, 0.877], ["La", 0.0772, 0.4694, 0.2968], ["O", 0.017, 0.3049, 0.768], ["La", 0.355, 0.3163, 0.5179], ["O", 0.8862, 0.0817, 0.5095], ["O", 0.5826, 0.5978, 0.663], ["Hf", 0.3064, 0.5607, 0.8249], ["Hf", 0.8919, 0.615, 0.7073], ["La", 0.632, 0.4198, 0.2727], ["O", 0.3687, 0.1014, 0.6597], ["O", 0.2418, 0.3864, 0.8766], ["O", 0.5796, 0.7416, 0.4041], ["O", 0.8781, 0.4989, 0.2569], ["O", 0.4031, 0.4691, 0.4357], ["O", 0.5623, 0.3365, 0.461], ["O", 0.1605, 0.1574, 0.5768], ["O", 0.8906, 0.0987, 0.3864], ["O", 0.2064, 0.5566, 0.7521], ["La", 0.518, 0.9294, 0.7849], ["La", 0.7711, 0.6669, 0.5609], ["O", 0.3748, 0.8681, 0.6522], ["O", 0.1602, 0.3928, 0.3691], ["O", 0.6349, 0.2689, 0.6678], ["O", 0.2006, 0.741, 0.5426], ["O", 0.3758, 0.1875, 0.3786], ["O", 0.3889, 0.0247, 0.5578], ["Hf", 0.6853, 0.2864, 0.7522], ["O", 0.9841, 0.9069, 0.3671], ["O", 0.8169, 0.3221, 0.8199], ["O", 0.0729, 0.4868, 0.4913], ["O", 0.932, 0.2029, 0.2703], ["O", 0.1264, 0.9788, 0.7146], ["La", 0.1458, 0.3311, 0.6876], ["O", 0.4886, 0.1676, 0.7702], ["O", 0.8835, 0.02, 0.7619], ["O", 0.8567, 0.7673, 0.706], ["Hf", 0.9994, 0.4645, 0.7901], ["O", 0.3151, 0.5285, 0.5352], ["O", 0.6917, 0.3985, 0.3625], ["O", 0.1526, 0.1567, 0.3288], ["O", 0.9828, 0.151, 0.8708], ["Hf", 0.3111, 0.1389, 0.7324], ["O", 0.3097, 0.5497, 0.2678], ["O", 0.6726, 0.0362, 0.8506], ["O", 0.8815, 0.424, 0.7118], ["O", 0.4582, 0.4483, 0.3191], ["O", 0.2263, 0.9215, 0.3362], ["O", 0.5353, 0.3806, 0.5794], ["O", 0.6813, 0.4812, 0.7409], ["O", 0.1677, 0.6954, 0.269], ["O", 0.8312, 0.6502, 0.4687], ["Hf", 0.5133, 0.0751, 0.6238], ["Hf", 0.2968, 0.3298, 0.3691], ["La", 0.9814, 0.7449, 0.2984], ["O", 0.7885, 0.7556, 0.8079], ["H", 0.1114, 0.0154, 0.253], ["H", 0.9091, 0.5155, 0.2181], ["H", 0.9549, 0.1955, 0.2316], ["H", 0.3309, 0.4779, 0.273], ["H", 0.1634, 0.3814, 0.8949], ["H", 0.3943, 0.086, 0.8786], ["H", 0.4156, 0.286, 0.8823], ["H", 0.4969, 0.0282, 0.886]]}, "definitions": "The barrier for holes is the channel's valence edge less the insulator's, and that for electrons is the insulator's conduction edge less the channel's. By our own rule, the glass's valence edge passes over one filled level for every 20 anions, which in oxides usually puts it 0.2 to 0.7 eV under the highest, and with nitrogen can put it further. Its conduction edge passes over up to as many empty levels that are spread over fewer than ten atoms.", "run_times": ["r²SCAN and HSE06 on the channel in our DFT code, 2 runs (3 to 12 atoms): 24 to 45 s each on 16 vCPUs (AMD EPYC, Intel Xeon).", "melt, quench and vibrations of the glass with PET-MAD, 6 runs (98 atoms): 1,473 to 1,861 s each on 4 vCPUs (AMD EPYC).", "r²SCAN relaxation of the glass in our DFT code, 6 runs (98 atoms): 194 to 507 s each on 16 vCPUs (AMD EPYC, Intel Xeon).", "levels of the glass in our DFT code, once with HSE06 and twice with dielectric-dependent PBE0, 6 runs (98 atoms): 481 to 1,260 s each on 16 vCPUs (AMD EPYC, Intel Xeon).", "melt and quench of the film with PET-MAD, 16 runs (124 atoms): 1,356 to 2,573 s each on 4 vCPUs (AMD EPYC).", "relaxation of the sheet on the film with PET-MAD and D3, 16 runs (160 atoms): 383 to 1,130 s each on 4 vCPUs (AMD EPYC).", "r²SCAN+rVV10 relaxation of the stack in our DFT code, 16 runs (160 atoms): 116 to 248 s each on 16 vCPUs (AMD EPYC, Intel Xeon)."]}